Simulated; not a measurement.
{"formula": "CsNa2Sn2Cl7", "space_group": "Imm2", "property": "band gap", "method": {"name": "HSE06, without phonons or spin–orbit coupling, but for the values that name the coupling", "program": "dft", "known_error": "In our tests on 31 oxides and halides of Zn, Cd, Ga, In, Ge, Sn or Sb, HSE06's gap was nearly always narrower than the measured one, by 0.55 eV on average."}, "notes": ["The change that spin–orbit coupling makes to the gap is from HSE06 made self-consistent with it.", "If this is a halide perovskite, its gap with the coupling is far too narrow: in our tests by 0.5 eV with germanium, and in static cubic cells by 1.1 to 2.1 with tin and 1.5 with lead.", "Coordinates of k are in the reciprocal axes of the conventional cell."], "values": {"band_gap_eV": 2.26, "gap_type": "direct", "valence_top_at": "zone-boundary point k = (0.5, 0.5, 0.5)", "conduction_bottom_at": "zone-boundary point k = (0.5, 0.5, 0.5)", "least_direct_gap_eV": 2.26, "band_gap_with_spin_orbit_eV": 2.07, "least_direct_gap_with_spin_orbit_eV": 2.07}, "structure": {"cell": {"a": 5.564, "b": 21.985, "c": 5.651}, "sites": [["Cs", "2a", 0, 0, 0], ["Na", "4d", 0, 0.251, 0.4768], ["Sn", "4d", 0, 0.3766, 0.997], ["Cl", "2b", 0, 0.5, 1.0073], ["Cl", "4d", 0, 0.1207, 0.4818], ["Cl", "4d", 0, 0.2466, 0.9727], ["Cl", "4d", 0, 0.3814, 0.5398]], "relaxed_in": "r²SCAN+rVV10", "starting_structure": "a calculated one from the Alexandria database"}, "ground_state": {"method": "r²SCAN+rVV10", "program": "dft", "energy_above_hull_meV_per_atom": 40, "band_gap_eV": 1.87, "band_gap_with_spin_orbit_eV": 1.68, "magnetic_order": "none"}, "notes_on_the_results": {"notes": ["The valence bands are as high at the zone-boundary point k = (0.5, 0, 0.5), to within 0.01 eV."]}, "run_times": {"this_property": ["HSE06 single point with band energies, 2 runs (12 atoms): 25 s (9 k-points, bands at 3 k-points) and 48 s (32 k-points, bands at 2 k-points) on 16 vCPUs (Intel Xeon).", "HSE06+SOC single point with band energies (12 atoms, 9 k-points, bands at 3 k-points): 2.1 min on 16 vCPUs (Intel Xeon).", "Together these used 53 vCPU-minutes."]}}